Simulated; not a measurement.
{"formula": "PdAl", "space_group": "Pm-3m", "property": "relaxed structure and ground state", "method": {"name": "B3LYP", "program": "dft", "in_general": "The crystal is relaxed with density functional theory in a plane-wave PAW code, using B3LYP, a hybrid functional that was fitted to molecules, with a fifth of exact exchange, with spin. DFT starts from a learned potential's guess (PET-MAD or PET-OMat) where that lies near the starting structure, and from the starting structure too where the guess goes far. A few collinear magnetic orders are tried wherever a moment survives, and the relaxation keeps the starting symmetry unless such an order lowers it. All this is at 0 K, for perfectly ordered crystals, without zero-point energy, spin–orbit coupling, a Hubbard U or long-range dispersion forces. Here r²SCAN relaxes each crystal first and searches its magnetic orders. B3LYP then relaxes it again on a coarser k-mesh, and its energy is corrected to the usual mesh by the change that r²SCAN shows between the two. In HSE06, where we tested it, that leaves an error of about 2 meV per atom in an insulator, and up to 20 in a metal. Where both functionals give a crystal no moments and a gap of over 0.15 eV, and r²SCAN shows that the coarser mesh displaces its structure, that is corrected in the same way."}, "notes": ["B3LYP began from r²SCAN's result, and ran on a coarser k-mesh. Its energy is corrected to the usual mesh by the change that r²SCAN shows between the two, which in a metal leaves it uncertain by 5 to 20 meV per atom."], "values": {"volume_Å3_per_atom": 14.73, "density_g_per_cm3": 7.52, "formation_energy_eV_per_atom": -0.983, "band_gap_eV": 0.0, "magnetic_order": "none"}, "structure": {"cell": {"a": 3.089}, "sites": [["Pd", "1a", 0, 0, 0], ["Al", "1b", 0.5, 0.5, 0.5]], "relaxed_in": "B3LYP", "starting_structure": "a calculated one from the Materials Project", "before_relaxation": {"space_group": "Pm-3m", "cell": {"a": 3.051}, "sites": [["Pd", "1a", 0, 0, 0], ["Al", "1b", 0.5, 0.5, 0.5]]}}, "notes_on_the_results": {"notes": ["Relaxed PdAl: space group Pm-3m, 2 atoms in the primitive cell, 14.73 Å³ per atom, 7.52 g/cm³", "Neighbours: Pd has 8 Al at 2.67 Å and 6 Pd at 3.09 Å. Al has 8 Pd at 2.67 Å and 6 Al at 3.09 Å.", "Formation energy: −0.983 eV per atom, from fcc Pd (space group Fm-3m, ferromagnetic in the lowest state that our search found in B3LYP, unlike the real metal) and fcc Al (space group Fm-3m).", "Magnetism: no moments. No lower state with moments came from a search in r²SCAN, or from a start with high spins in B3LYP.", "r²SCAN had relaxed the crystal to 14.21 Å³ per atom.", "Band gap (B3LYP): none, so it is a metal."]}, "run_times": {"this_calculation": ["r²SCAN single point, 6 runs (2 atoms): from 3 s (2,048 k-points, spin-polarised, light settings) to 10 s (1,458 k-points) on 4 vCPUs, summing to 32 s.", "r²SCAN relaxation, 2 runs (2 atoms): 3 s (3,456 k-points, 2 steps) and 9 s (8,788 k-points, 5 steps) on 4 vCPUs.", "B3LYP single point, 3 runs (2 atoms, 1,458 k-points): from 34 s to 69 s (spin-polarised) on 16 vCPUs (Intel Xeon), summing to 2.7 min.", "B3LYP relaxation (2 atoms, 1,458 k-points, 4 steps): 2.5 min on 16 vCPUs (Intel Xeon).", "Together these used 86 vCPU-minutes."]}}